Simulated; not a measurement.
{"formula": "Li2InSn", "space_group": "Pmmn", "property": "optical response and colour of a metal", "method": {"name": "r²SCAN", "program": "dft", "known_error": "In our tests on 21 metals, its reflectance near 633 nm missed the measured one by 4 percentage points in the median, but by 19 to 28 in copper, TiN and AuAl₂, and in an earlier test by 38 in VN."}, "notes": ["The spectrum is that of independent particles, without local fields or spin–orbit coupling. The free electrons' damping isn't calculated, but taken as 0.1 eV. The transitions between bands are smeared by 0.1 eV, and their lifetimes, which would smooth peaks and dips, are left out.", "A reflectance is a flat surface's at normal incidence, and the colour is that of its mirror reflection in daylight. They and ε are means over polarisations. The film is free-standing and has that mean ε, and the sunlight is AM1.5G. The sphere is far smaller than the wavelength, and a value for a range is a mean over photon energy.", "The lowest plasmon is taken as the first energy at which ε₁ rises through zero with an ε₂ under 2, or under 5 if that zero is sharp. The strongest peak of energy loss can lie far higher. Over 8 eV ε₁ often grazes zero, so the plasmon can be many eV wide, and another zero could have counted. Its energy hasn't been tested against measurement."], "structure": {"origin_choice": 2, "cell": {"a": 4.787, "b": 6.561, "c": 5.084}, "sites": [["Li", "4e", 0.25, 0.0009, 0.1777], ["In", "2a", 0.25, 0.25, 0.6825], ["Sn", "2b", 0.25, 0.75, 0.6953]], "relaxed_in": "r²SCAN", "starting_structure": "a calculated one from the Open Quantum Materials Database"}, "values": {"unscreened_plasma_energy_of_free_electrons_eV": 5.92, "least_unscreened_plasma_energy_over_polarisations_eV": 4.58, "polarisation_of_plasmon_and_onset": "along b", "lowest_plasmon_eV": 12.07, "interband_onset_eV": null, "reflectance_percent": {"450 nm": 69, "550 nm": 70, "633 nm": 69, "650 nm": 70}, "permittivity_at_633_nm": {"ε1": -12, "ε2": 20}, "interband_ε2": {"0.5 eV": 45, "0.75 eV": 55, "1 eV": 42, "1.25 eV": 41, "1.5 eV": 29, "2 eV": 20, "3 eV": 11, "5 eV": 3.9}, "plasmonic_quality_−ε1/ε2_at_633_nm": 0.6, "colour_CIELAB": {"L*": 87, "a*": -1, "b*": 1, "C*": 2}, "sunlight_absorbed_by_an_opaque_piece_percent": 29, "daylight_through_a_10_nm_film_percent": 21, "width_of_hyperbolic_range_eV": 0.0, "absorption_of_a_small_sphere_in_water_um2_per_um3": {"400 to 700 nm": 13, "700 to 1350 nm": 3.6}, "mean_interband_ε2_from_800_to_2500_nm": 43}, "ground_state": {"method": "r²SCAN", "program": "dft", "energy_above_hull_meV_per_atom": 9, "magnetic_order": "none"}, "notes_on_the_results": {"notes": ["The free electrons' plasma energy is 5.92 eV (5.2 along a, 7.6 along b and 4.6 along c). The plasmon is given for light polarised along b, where the crystal conducts best. With the transitions between bands, the lowest plasmon lies at 12.07 eV, where that polarisation's ε₁ rises through zero and ε₂, with the free electrons' part, is 0.22.", "Up to 8 eV, the mean ε₂ of the transitions between bands has a local peak of 56 at 0.8 eV. For light polarised along b, the ε₂ of the transitions between bands is already over 1 at 0.3 eV, the lowest energy that is looked at, so no onset is given. A clear window, in which it stays under 1 just above the plasmon, is looked for only where the plasmon lies under 5 eV.", "At 633 nm, by axis, ε is −12 + 22i along a, −26 + 13i along b and 2.2 + 25i along c. Depending on the polarisation, it reflects 68% along a, 85% along b and 56% along c, a contrast of 29 points.", "The absorption of a small sphere of it in water has no strong, clear peak between 0.5 and 5 eV, but rises to 115 μm² per μm³ by 5 eV. The sphere's plasmon needs ε₁ near −3.5 and a small ε₂.", "From 1.59 eV to 2.12 eV, ε₁ is negative for one polarisation and positive for another, and that is the widest of several such stretches. But to count as hyperbolic it has to be larger in size than ε₂ in both, and no such range is 0.05 eV wide. Within that stretch it comes nearest at 1.74 eV, where ε is −16 + 25i along a, −32 + 20i along b and 3.0 + 23i along c."]}, "run_times": {"this_property": ["r²SCAN single point with independent-particle optics (8 atoms, 392 k-points, 196-point k-mesh for the optics, 81 bands, k·p interpolation between the k-points): 32 s on 4 vCPUs (AMD EPYC)."]}}